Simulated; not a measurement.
{"formula": "BaO2", "space_group": "I4/mmm", "property": "the electronic and static permittivities, Born charges and optical vibrations at Γ", "method": {"name": "the dielectric response, starting from the crystal as relaxed in revPBE+D3", "program": "our DFT code", "run_in": "revPBE+D3", "as_run": ["Our DFT code calculated the response to a field and the vibrations at Γ by perturbation theory in revPBE+D3, for the relaxed crystal."], "by_quantity": ["birefringence: revPBE+D3, of the electrons alone, at long wavelengths; in size", "refractive index: revPBE+D3, of the electrons alone, at long wavelengths"], "in_general": "Perturbation theory gives the electronic permittivity and, except in most magnets, the Born charges. Where it can't take the ground state's functional, another stands in. Harmonic vibrations give the ions' part. Against measurements, r²SCAN's electronic permittivity was typically 5% off (HSE06's 2%), at worst 31% high or 66% low, and the top frequency 3%. Across 120 crystals, r²SCAN's static permittivity was typically 4% off below 20, and 21% above. Our DFT code gives the electrons' response and force constants. A repeat uses VASP. Our own scripts take slopes where runs give only forces or Berry phases, impose symmetry and sum rules, find the modes, and apply Gonze and Lee's formulas."}, "notes": ["Our DFT code calculated the response to a field and the vibrations at Γ by perturbation theory in revPBE+D3, for the relaxed crystal."], "structure": {"cell": {"a": 3.82, "c": 6.895}, "sites": [["Ba", "2a", 0, 0, 0], ["O", "4e", 0, 0, 0.3915]], "relaxed_in": "revPBE+D3", "starting_structure": "a measured one from the Crystallography Open Database"}, "values": {"electronic_permittivity": 3.52, "static_permittivity": 17.6, "refractive_index": 1.875, "birefringence": 0.056, "lowest_optical_vibration_at_Γ_in_cm⁻¹": 146, "highest_vibration_at_Γ_without_the_longitudinal_shift_in_cm⁻¹": 873, "highest_vibration_at_Γ_with_the_longitudinal_shift_in_cm⁻¹": 873}, "notes_on_the_results": {"notes": ["Electronic permittivity ε∞, with the ions held: 3.45 in the plane of a and b and 3.65 along c, with a mean of 3.52. Well below the gap and above the vibrations, the mean gives a refractive index of 1.875, and the birefringence is 0.056, with the higher index for a field along c.", "Born charges in e, as means over directions: Ba +2.90, O −1.45.", "Static permittivity, with the ions free and the cell held: 18.2 in the plane of a and b and 16.4 along c, with a mean of 17.6. Of the 14.1 that the ions add to the mean, 9.86 comes from the vibration at 149 cm⁻¹ (kinetic energy 81% O and 19% Ba) and 4.25 from that at 152 cm⁻¹ (81% O and 19% Ba). The polar vibrations' mean frequency, weighted by what each adds and taken over inverse squares, is 150 cm⁻¹.", "Optical vibrations at Γ, without the longitudinal shift, in cm⁻¹: 146 (×2), 149* (×2), 152*, 873. Those marked * are infrared-active. The lowest one's kinetic energy is 100% O, and the highest one's 100% O. With the field that a long polar wave brings, the polar vibrations reach 342 cm⁻¹ at most, so the highest frequency is still the 873 of one that isn't polar."]}, "run_times": {"this_calculation": ["Our DFT code, revPBE+D3 DFPT Γ-point phonons, permittivity and Born charges with their ground state (3 atoms, 7×7×7 k-mesh): 15 s on 4 vCPUs (Intel Xeon)."]}}